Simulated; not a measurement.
{"formula": "BaCaAg2P2", "space_group": "P-3m1", "property": "dielectric response", "method": {"name": "r²SCAN perturbation theory, at 0 K", "program": "dft"}, "notes": ["The indices and the reflectance, at normal incidence, hold well below the gap and above the vibrations, and the polarisability is by Clausius and Mossotti's relation. A single permittivity is a mean over directions, and the single index and the reflectance follow from the mean electronic permittivity. The principal indices are listed lowest first, and the birefringence is their spread.", "Tensors have x along a and y in the plane of a and b, and a Born tensor is that of the atom at its site's listed position, with a row for each direction of the field.", "The listed frequencies are harmonic, at Γ and transverse, with each degenerate set given once. Stability away from Γ wasn't calculated."], "caution": "Some of these results are doubtful; see the notes after them.", "structure": {"cell": {"a": 4.416, "c": 8.282}, "sites": [["Ba", "1a", 0, 0, 0], ["Ca", "1b", 0, 0, 0.5], ["Ag", "2d", "1/3", "2/3", 0.2839], ["P", "2d", "1/3", "2/3", 0.7288]], "relaxed_in": "r²SCAN", "starting_structure": "a calculated one from the Alexandria database"}, "values": {"static_permittivity": 28.5, "electronic_permittivity": 11.5, "ionic_permittivity": 17.0, "refractive_index": 3.4, "principal_refractive_indices": [3.037, 3.564, 3.564], "birefringence": 0.526, "reflectance_below_the_gap": 0.297, "electronic_polarisability_Å3_per_formula_unit": 26.0, "static_permittivity_tensor": [[21.1, 0, 0], [0, 21.1, 0], [0, 0, 43.4]], "electronic_permittivity_tensor": [[12.7, 0, 0], [0, 12.7, 0], [0, 0, 9.22]], "born_charges_e": [{"site": "Ba", "mean": 2.86, "tensor": [[2.43, 0, 0], [0, 2.43, 0], [0, 0, 3.72]]}, {"site": "Ca", "mean": 2.42, "tensor": [[2.46, 0, 0], [0, 2.46, 0], [0, 0, 2.35]]}, {"site": "Ag", "mean": 0.64, "tensor": [[0.87, 0, 0], [0, 0.87, 0], [0, 0, 0.17]]}, {"site": "P", "mean": -3.28, "tensor": [[-3.32, 0, 0], [0, -3.32, 0], [0, 0, -3.2]]}], "infrared_active_frequencies_cm-1": [79, 81, 116, 152, 211, 228], "permittivity_that_each_adds": [8.7, 0.83, 2.21, 1.34, 0.48, 3.45], "other_optical_frequencies_cm-1": [77, 82, 182, 239], "highest_polar_longitudinal_frequency_cm-1": 274}, "ground_state": {"method": "r²SCAN", "program": "dft", "energy_above_hull_meV_per_atom": 11, "magnetic_order": "none"}, "notes_on_the_results": {"notes": ["The k-mesh may be coarse for the vibrations. It wasn't refined further, since a small error in their forces would change the static permittivity by under 4%.", "The least direct gap is only 0.73 eV in r²SCAN, whose gaps are usually too narrow, so the electronic permittivity and the figures that grow with it may be too large. In our tests r²SCAN's ε∞ was 7% above measurement in GaAs, but 29% in Cu₂O, whose band edge has d states.", "Of the 17.0 that the ions add to the mean permittivity, 8.70 comes from the vibration at 79 cm⁻¹ (kinetic energy 75% P and 23% Ag), 3.45 from that at 228 cm⁻¹ (83% P and 15% Ag) and 2.21 from that at 116 cm⁻¹ (62% Ba and 29% Ag). The polar vibrations' mean frequency, weighted by what each adds and taken over inverse squares, is 97 cm⁻¹.", "The lowest optical vibration's kinetic energy is 86% Ag and 14% P, and the highest one's 86% P and 14% Ag.", "With so narrow a gap the electronic permittivity can be far off.", "The structure's symmetry forbids piezoelectricity.", "The remaining notes are on the crystal's structure and ground state.", "In r²SCAN, a gap as narrow as this crystal's is often half the real one, or less."], "on_the_method": {"known_error": "In our tests against measurements, in r²SCAN, electronic permittivities over 5, in transition metals' compounds, were typically 16% too high (12 crystals), and static ones from 20 to 40 were 16% off (20, mostly measured at room temperature)."}}, "run_times": {"this_property": ["r²SCAN DFPT Γ-point phonons, permittivity and Born charges with their ground state (6 atoms, 375 k-points, further k-points of its own for the field's response): 53 s on 16 vCPUs (AMD EPYC)."]}}